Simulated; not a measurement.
{"formula": "Ti2MnFePt2Ga2", "space_group": "P-4m2", "property": "magnetic ground state among collinear orders", "method": {"name": "r²SCAN", "program": "dft", "known_error": "On metals of V to Ni other than oxides and halides in our tests, it told rightly whether a magnet has a net moment or is an antiferromagnet in 82 of 96, made strong magnets' net moments 14% too large on average, and gave moments to 13 of 22 that have no magnetic order. Its competing phases and elements may have used any of our builds. Put on one zero, their energies agreed within 0.13 meV per atom in nine of ten, but about one magnetic run in fifty ended in another state."}, "notes": ["The moments are spins alone, and a site's is that within a sphere whose radius is about 0.4 of its atom's shortest bond.", "A label such as Pt1 counts that element's sites, in the structure's order.", "The values with spin–orbit coupling rest on a further run, with no atom moved and the spins started along c. All the others leave it out.", "Moments that are too large can reverse the polarisation's sign, as they do in iron.", "r²SCAN puts the magnetic metals Cr, Fe and Co too low in energy beside many of their compounds, so one that has been made can seem unstable, most of all where that element is among its competing phases.", "In our tests r²SCAN made most magnetic metals' net moments too large, a few by over half. A weak moment can be several times too large, and even a large one may not be real."], "caution": "Some of these results are doubtful; see the notes after them.", "values": {"magnetic_order": "ferrimagnetic", "kind_of_order_is_decided_in_this_method": true, "net_moment_μB_per_formula_unit": 1.87, "magnetisation_T": 0.19, "site_moments_μB": {"Ti": 0.14, "Mn": 3.65, "Fe": -2.36, "Pt1": 0.12}, "spin_polarisation_at_fermi_level_percent": -23, "with_spin_orbit": {"sizes_of_spin_moments_μB": {"Mn": 3.65, "Fe": 2.36}, "net_spin_moment_μB_per_formula_unit": 1.83}, "without_it_on_the_same_k_points": {"sizes_of_spin_moments_μB": {"Mn": 3.65, "Fe": 2.36}, "net_spin_moment_μB_per_formula_unit": 1.85}, "list_of_orders": [{"order": "the ground state's order (spins opposed in none of the Mn–Mn pairs at 4.30 Å, all of the Fe–Mn pairs at 4.37 Å and none of the Mn–Mn pairs at 6.28 Å)", "energy_meV_per_magnetic_atom": -128}, {"order": "spins opposed in all of the Mn–Mn pairs at 4.30 Å, half of the Fe–Mn pairs at 4.37 Å and none of the Mn–Mn pairs at 6.28 Å", "energy_meV_per_magnetic_atom": -125}, {"order": "spins opposed in all of the Mn–Mn pairs at 4.30 Å, half of the Fe–Mn pairs at 4.37 Å and all of the Mn–Mn pairs at 6.28 Å", "energy_meV_per_magnetic_atom": -85}, {"order": "parallel spins", "energy_meV_per_magnetic_atom": 0}]}, "structure": {"cell": {"a": 4.268, "c": 6.345}, "sites": [["Ti", "2g", 0, 0.5, 0.2612], ["Mn", "1a", 0, 0, 0], ["Fe", "1c", 0.5, 0.5, 0.5], ["Pt", "1b", 0.5, 0.5, 0], ["Pt", "1d", 0, 0, 0.5], ["Ga", "2g", 0, 0.5, 0.7441]], "relaxed_in": "r²SCAN", "starting_structure": "a calculated one from the Open Quantum Materials Database"}, "ground_state": {"method": "r²SCAN", "program": "dft", "energy_above_hull_meV_per_atom": 88}, "notes_on_the_results": {"notes": ["By their coarse meshes of k-points, the list's energies can be several meV off.", "The polarisation is averaged over about 0.1 eV, and is negative since it favours the minority spin.", "Spins are parallel out to 4.27 Å, and opposed in all of the Fe–Mn pairs at 4.38 Å and in none of the Fe–Fe pairs at 6.04 Å.", "This is the lowest state found from 14 collinear starts. The list's distances and energies, per Mn or Fe atom, are from rougher runs with fewer k-points, on the structure relaxed from parallel spins. With the two compared states relaxed and with the full k-points, this state lies 129 meV per Mn or Fe atom below parallel spins. The list leaves out further states, from −78 up."]}}